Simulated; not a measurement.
{"stack_from_the_bottom_up": "Mo(110) | W-terminated W5Si3(110)", "subject": "The electrical resistance and the adhesion of a clean, sharp join of two conductors, as at the floor of a via in a chip's wiring.", "series": ["Sharp joins with Mo(110) (what changes is the other conductor, and with it the match of the lattices)", "Sharp joins with W-terminated W5Si3(110) (what changes is the other conductor, and with it the match of the lattices)"], "method": {"structure": "Plane-wave PAW r²SCAN in our DFT code, at 0 K, with a smooth cutoff centred on 450 eV and no spin–orbit coupling. The slab has 218 atoms and 130 Å², with vacuum beyond it and a dipole correction. Its crystals share one plane lattice, at which each bulk was relaxed along the normal. Each lead's outer planes keep that bulk's spacing, and the upper ones move as one block. The rest was relaxed with 6 k-points in the plane and 0.2 eV of Gaussian smearing, with spin. The candidate forms were ranked without spin, and only the lowest few were tried with it.", "search": "The learned potentials PET-MAD-XS and PET-MAD proposed forms, in 360 relaxations and short anneals. Those varied each crystal's translation and twin, and the number of each lead's atoms at its face (by whole formula units), which come from or go to its bulk. 2 of 2 independent searches ended within 0.01 J/m² of PET-MAD's lowest. r²SCAN relaxed 6 forms, and a further search followed. It held a compound lead's face at a fixed, higher count of atoms, in 4 separate runs on the same potentials, with 210 relaxations and anneals in all. Added atoms could reach further out by their own volume, but forms whose first layers mixed were set aside. Searches like the first, with that room, went on from its lowest forms for 360 more. r²SCAN relaxed 12 new forms, and the lowest of all that kept both leads' crystals whole is given. The faces, their terminations and orientation, and the repeat were chosen, and not searched. The interfaces were kept sharp, so mixing and reaction weren't tried.", "resistance": "Landauer transmission at zero bias between two semi-infinite perfect crystals, from plane-wave PAW DFT in our DFT code, in r²SCAN, PBEsol, LAK (the meta-GGA of Lebeda, Aschebrock and Kümmel) and PBEsol+SOC (with spin–orbit coupling), all on one structure. The junction's potential comes from a slab of 500 atoms, with about 15 Å or more of each crystal, k-points that span 38 Å or more, a Gaussian smearing of 0.1 eV and no search for lower electronic states. Each crystal's potential comes from a bulk run of its own. The plane waves fade out smoothly around 450 eV in r²SCAN, 330 eV in PBEsol, 570 eV in LAK and 330 eV in PBEsol+SOC. The conductance per area, G, is averaged over the electrons' energies at 300 K, with the atoms at rest, and is summed over 42 inequivalent k-points in r²SCAN, on a fixed mesh of 10×8. With G₁ and G₂ the perfect crystals' ballistic conductances, the specific resistance is 1/G − (1/G₁ + 1/G₂)/2, a formula that takes the arriving electrons' directions to be randomised. 1 fΩ m² is 10⁻¹⁵ Ω m².", "adhesion": "The work of adhesion parts two materials. A bare lead is left with a perfect, pure face, for which any atoms come from or go to its bulk. Each half keeps the stack's plane lattice, and was shaken and relaxed by r²SCAN, with no search for reconstructions. The energies are single points with 16 k-points and 0.15 eV of smearing, extrapolated to none, each with a search for lower electronic states, which tries other magnetic orders in r²SCAN only. PBEsol and RPBE use r²SCAN's structures, scaled evenly to their own mean volume of the two leads."}, "checks_and_errors": {"resistance": "This method missed its lab check. On sharp joins of 27 pairs of elemental metals, the main method differed from the resistances measured in cold, mostly sputtered multilayers by a factor of 1.8 on average, with 16 too high, and several off by over threefold. A magnet counted by a quarter of the sum of its two spins' resistances. Without the 4 pairs that mix most in those samples the mean factor was 1.6. Where two pairs' measurements differ by over 75%, it ordered them rightly 83% of the time. Through a layer of h-BN it was many orders of magnitude under the one measurement, whose transferred sheet may not have been in clean contact. We found no usable measurement for a conducting liner, a residue or a compound's join. As a second code, SIESTA with TBtrans repeated 88 of our smaller junctions in PBEsol, on the same structures and by the same formula. Of those, 53 had a liner or residue, and 81 were drawn at random. It gave no result on 2 more. It hadn't finished 2 more. Our DFT code's whole resistance differed from SIESTA's by a median 1.9%, and by at most 17%.", "adhesion": "Works of adhesion missed our lab check, on 12 similar pairs, nearly all with Cu. Clean cells at 0 K differed from the measurements, most of which were made hot, by 99% of their size on average (10 too high).", "our_tests_of_these_stacks": "In 12 stacks, longer leads with refined k-points moved the resistance by under 4%, but by 9% through graphene. In eight, denser k-points moved the work by under 1%. Relaxing 4 Å more of each lead moved the work by up to 3%, and the resistance by up to 4% in six joins and by 5, 9 and 21% through three crystalline films. In 12 joins drawn at random, a search of twice the effort from another seed found a form over 0.01 J/m² lower once, by 0.02 J/m². Another orientation can change both values far more. ", "limits": "A real join is often rough, mixed or contaminated. A small repeat has no widely spaced misfit dislocations, and fixes the crystals' orientation and strain."}, "layers_in_r²SCAN": {"lower Mo": {"crystal": "bcc", "surface_cells": 18, "principal_strains_in_the_plane_percent": [2.3, 0.9], "strain_along_the_normal_percent": -1.3}, "upper W5Si3": {"crystal": "W5Si3 type", "surface_cells": 4, "principal_strains_in_the_plane_percent": [-0.9, -2.2], "strain_along_the_normal_percent": 1.1, "least_angle_between_its_closest_rows_and_those_of_the_crystal_below_deg": 7}, "atoms_added_to_the_lower_and_the_upper_lead's_perfect_face": [0, 16]}, "resistance": {"by_method": {"r²SCAN": {"specific_resistance_fOhm_m2": 3.17, "conductance_per_fOhm_m2": 0.216, "perfect_crystal's_ballistic_conductance_per_fOhm_m2": {"lower Mo": 1.13, "upper W5Si3": 0.491}, "percent_of_channels_reflected": {"lower Mo": 80.9, "upper W5Si3": 56.0}, "percent_that_must_reflect_for_want_of_a_channel_at_the_same_wavevector_of_this_cell": {"lower Mo": 57.0, "upper W5Si3": 0.0}, "change_in_the_resistance_on_every_other_k_point_percent": 0.3}, "PBEsol": {"specific_resistance_fOhm_m2": 3.0, "conductance_per_fOhm_m2": 0.226, "perfect_crystal's_ballistic_conductance_per_fOhm_m2": {"lower Mo": 1.18, "upper W5Si3": 0.499}, "percent_of_channels_reflected": {"lower Mo": 80.8, "upper W5Si3": 54.7}, "percent_that_must_reflect_for_want_of_a_channel_at_the_same_wavevector_of_this_cell": {"lower Mo": 57.0, "upper W5Si3": 0.0}, "change_in_the_resistance_on_every_other_k_point_percent": 0.2}, "LAK": {"specific_resistance_fOhm_m2": 3.29, "conductance_per_fOhm_m2": 0.209, "perfect_crystal's_ballistic_conductance_per_fOhm_m2": {"lower Mo": 1.07, "upper W5Si3": 0.489}, "percent_of_channels_reflected": {"lower Mo": 80.5, "upper W5Si3": 57.2}, "percent_that_must_reflect_for_want_of_a_channel_at_the_same_wavevector_of_this_cell": {"lower Mo": 55.0, "upper W5Si3": 0.0}, "change_in_the_resistance_on_every_other_k_point_percent": 0.1}, "PBEsol+SOC": {"specific_resistance_fOhm_m2": 2.99, "conductance_per_fOhm_m2": 0.2213, "perfect_crystal's_ballistic_conductance_per_fOhm_m2": {"lower Mo": 1.16, "upper W5Si3": 0.458}, "percent_of_channels_reflected": {"lower Mo": 80.9, "upper W5Si3": 51.6}, "percent_that_must_reflect_for_want_of_a_channel_at_the_same_wavevector_of_this_cell": {"lower Mo": 61.0, "upper W5Si3": 0.0}, "change_in_the_resistance_on_every_other_k_point_percent": -0.2}}, "range_across_methods_as_percent_of_their_mean": 9.6, "what_it_adds_to_a_via_of_10_by_10_nm_in_r²SCAN_ohm": 31.7, "specific_resistance_if_the_join_scattered_every_electron_at_random_from_r²SCAN's_leads_fOhm_m2": 1.46}, "adhesion": {"lower Mo | upper W5Si3": {"work_of_adhesion_J_m2": {"r²SCAN": 4.9, "PBEsol": 5.15, "RPBE": 4.29}, "work_functions_of_the_parted_faces_in_r²SCAN_eV": {"lower half": 4.46, "upper half": 4.68}}}, "with_copper_for_comparison": {"Cu(111) | Mo(110)": {"specific_resistance_fOhm_m2": {"r²SCAN": 1.46, "PBEsol": 1.39, "LAK": 1.53}, "work_of_adhesion_J_m2": {"r²SCAN": 3.58, "PBEsol": 3.82, "RPBE": 2.85}}, "Cu(111) | W-terminated W5Si3(110)": {"specific_resistance_fOhm_m2": {"r²SCAN": 2.59, "PBEsol": 2.56, "LAK": 2.65, "PBEsol+SOC": 2.49}, "work_of_adhesion_J_m2": {"r²SCAN": 3.58, "PBEsol": 3.81, "RPBE": 2.86}}}, "bonds_and_charges_in_r²SCAN": {"lower Mo | upper W5Si3": {"spacing_of_the_two_first_layers_A": 2.14, "their_ranges_of_heights_A": [0.39, 0.86], "pairs_of_the_two_materials": {"Mo-Si": {"shortest_A": 2.39, "within_3.07_A": {"per_nm2": 16.1, "mean_A": 2.68}}, "Mo-W": {"shortest_A": 2.56, "within_3.48_A": {"per_nm2": 36.8, "mean_A": 2.98}}}, "atoms_at_the_interface": {"lower Mo": {"Mo": {"atoms": 18, "mean_bader_charge_e": 0.07, "mean_hirshfeld_moment_muB": 0.0}}, "upper W5Si3": {"W": {"atoms": 12, "mean_bader_charge_e": 0.12, "mean_hirshfeld_moment_muB": 0.0}, "Si": {"atoms": 6, "mean_bader_charge_e": -0.41, "mean_hirshfeld_moment_muB": 0.0}}}}, "the leads' deeper relaxed planes": {"lower Mo": {"Mo": {"atoms": 36, "mean_bader_charge_e": 0.02, "mean_hirshfeld_moment_muB": 0.0}}, "upper W5Si3": {"Si": {"atoms": 20, "mean_bader_charge_e": -0.46, "mean_hirshfeld_moment_muB": 0.0}, "W": {"atoms": 24, "mean_bader_charge_e": 0.26, "mean_hirshfeld_moment_muB": 0.0}}}, "net_bader_charge_e_per_nm2": {"lower Mo": 1.2, "upper W5Si3": -1.2}}, "notes": ["The given form has 16 atoms added to the upper W5Si3's perfect face. That takes diffusion, so a real interface needn't reach it. ", "The upper W5Si3 is W-terminated as cut and when bare, but here its first layer is 6 Si + 12 W.", "In r²SCAN, PBEsol and PBEsol+SOC: a crystal's potential in the slab strays from its bulk's by over 0.15 eV somewhere, so the slab may be too short.", "r²SCAN found moments of up to 0.9 μB in the stack and 0.9 μB in the upper half, counting the slab's far faces.", "RPBE found moments of up to 0.5 μB in the stack and 0.5 μB in the upper half, counting the slab's far faces.", "The first layer of a lead with added atoms, whose spacing is given, ends at the widest gap in height that begins within 1 Å of its outermost atom."], "structure": {"about": "The relaxed slab. Its first 36 atoms and its next 48 are perfect crystal, which the lower and the upper lead continue.", "cell_A": [[9.6667, 0.0, 0.0], [0.0, 13.485, 0.0], [0.0, 0.0, 35.0]], "atoms_A": [["Mo", 6.444, 0.0, 8.699], ["Mo", 8.056, 2.248, 8.699], ["Mo", 0.0, 4.495, 8.699], ["Mo", 1.611, 6.742, 8.699], ["Mo", 3.222, 8.99, 8.699], ["Mo", 4.833, 11.237, 8.699], ["Mo", 8.056, 11.237, 8.699], ["Mo", 0.0, 0.0, 8.699], ["Mo", 1.611, 2.248, 8.699], ["Mo", 3.222, 4.495, 8.699], ["Mo", 4.833, 6.742, 8.699], ["Mo", 6.444, 8.99, 8.699], ["Mo", 0.0, 8.99, 8.699], ["Mo", 1.611, 11.237, 8.699], ["Mo", 3.222, 0.0, 8.699], ["Mo", 4.833, 2.248, 8.699], ["Mo", 6.444, 4.495, 8.699], ["Mo", 8.056, 6.742, 8.699], ["Mo", 8.056, 0.0, 6.5], ["Mo", 0.0, 2.248, 6.5], ["Mo", 1.611, 4.495, 6.5], ["Mo", 3.222, 6.742, 6.5], ["Mo", 4.833, 8.99, 6.5], ["Mo", 6.444, 11.237, 6.5], ["Mo", 0.0, 11.237, 6.5], ["Mo", 1.611, 0.0, 6.5], ["Mo", 3.222, 2.248, 6.5], ["Mo", 4.833, 4.495, 6.5], ["Mo", 6.444, 6.742, 6.5], ["Mo", 8.056, 8.99, 6.5], ["Mo", 1.611, 8.99, 6.5], ["Mo", 3.222, 11.237, 6.5], ["Mo", 4.833, 0.0, 6.5], ["Mo", 6.444, 2.248, 6.5], ["Mo", 8.056, 4.495, 6.5], ["Mo", 0.0, 6.742, 6.5], ["W", 6.06, 11.375, 25.92], ["W", 8.477, 4.632, 25.92], ["W", 1.227, 11.375, 25.92], ["W", 3.644, 4.632, 25.92], ["W", 1.227, 6.612, 25.92], ["W", 3.644, 13.354, 25.92], ["W", 6.06, 6.612, 25.92], ["W", 8.477, 13.354, 25.92], ["Si", 6.06, 8.993, 26.848], ["Si", 8.477, 2.251, 26.848], ["Si", 1.227, 8.993, 26.848], ["Si", 3.644, 2.251, 26.848], ["W", 8.477, 7.647, 26.966], ["W", 1.227, 0.904, 26.966], ["W", 3.644, 7.647, 26.966], ["W", 6.06, 0.904, 26.966], ["W", 8.477, 10.34, 26.966], ["W", 1.227, 3.597, 26.966], ["W", 3.644, 10.34, 26.966], ["W", 6.06, 3.597, 26.966], ["Si", 7.269, 12.364, 27.981], ["Si", 0.019, 5.622, 27.981], ["Si", 2.435, 12.364, 27.981], ["Si", 4.852, 5.622, 27.981], ["Si", 4.852, 12.364, 27.981], ["Si", 7.269, 5.622, 27.981], ["Si", 0.019, 12.364, 27.981], ["Si", 2.435, 5.622, 27.981], ["W", 6.06, 10.34, 28.997], ["W", 8.477, 3.597, 28.997], ["W", 1.227, 10.34, 28.997], ["W", 3.644, 3.597, 28.997], ["W", 6.06, 7.647, 28.997], ["W", 8.477, 0.904, 28.997], ["W", 1.227, 7.647, 28.997], ["W", 3.644, 0.904, 28.997], ["Si", 8.477, 8.993, 29.115], ["Si", 1.227, 2.251, 29.115], ["Si", 3.644, 8.993, 29.115], ["Si", 6.06, 2.251, 29.115], ["W", 8.477, 6.612, 30.043], ["W", 1.227, 13.354, 30.043], ["W", 3.644, 6.612, 30.043], ["W", 6.06, 13.354, 30.043], ["W", 3.644, 11.375, 30.043], ["W", 6.06, 4.632, 30.043], ["W", 8.477, 11.375, 30.043], ["W", 1.227, 4.632, 30.043], ["Mo", 1.542, -0.011, 15.452], ["Mo", 3.178, 2.234, 15.336], ["Mo", 4.706, 4.482, 15.138], ["Mo", 6.421, 6.755, 15.2], ["Mo", 8.131, 9.006, 15.294], ["Mo", 0.002, 11.234, 15.372], ["Mo", 3.312, 11.213, 15.427], ["Mo", 4.872, -0.009, 15.342], ["Mo", 6.37, 2.268, 15.303], ["Mo", 8.044, 4.503, 15.133], ["Mo", 0.087, 6.756, 15.09], ["Mo", 1.655, 9.021, 15.368], ["Mo", 4.876, 9.002, 15.483], ["Mo", 6.58, 11.225, 15.374], ["Mo", 7.967, 0.029, 15.379], ["Mo", 9.629, 2.229, 15.4], ["Mo", 1.569, 4.475, 15.25], ["Mo", 3.236, 6.766, 15.286], ["Mo", 3.214, 13.462, 13.178], ["Mo", 4.804, 2.205, 13.103], ["Mo", 6.422, 4.482, 13.023], ["Mo", 8.063, 6.77, 13.018], ["Mo", 0.024, 9.043, 13.099], ["Mo", 1.633, 11.249, 13.172], ["Mo", 4.837, 11.222, 13.175], ["Mo", 6.438, 13.471, 13.14], ["Mo", 8.045, 2.222, 13.108], ["Mo", 0.01, 4.459, 13.055], ["Mo", 1.657, 6.769, 13.072], ["Mo", 3.249, 9.024, 13.13], ["Mo", 6.459, 9.016, 13.122], ["Mo", 8.069, 11.261, 13.128], ["Mo", 0.008, -0.01, 13.158], ["Mo", 1.589, 2.199, 13.133], ["Mo", 3.189, 4.475, 13.054], ["Mo", 4.81, 6.788, 13.092], ["Mo", 4.829, 13.466, 10.914], ["Mo", 6.437, 2.224, 10.906], ["Mo", 8.05, 4.484, 10.886], ["Mo", 0.004, 6.754, 10.883], ["Mo", 1.624, 9.012, 10.92], ["Mo", 3.232, 11.25, 10.931], ["Mo", 6.454, 11.245, 10.919], ["Mo", 8.055, -0.01, 10.923], ["Mo", -0.006, 2.223, 10.908], ["Mo", 1.603, 4.485, 10.892], ["Mo", 3.23, 6.755, 10.891], ["Mo", 4.839, 9.014, 10.917], ["Mo", 8.061, 9.022, 10.906], ["Mo", 0.011, 11.251, 10.909], ["Mo", 1.606, 13.469, 10.929], ["Mo", 3.213, 2.219, 10.914], ["Mo", 4.82, 4.49, 10.89], ["Mo", 6.442, 6.759, 10.896], ["W", 8.17, 11.326, 17.753], ["W", 1.289, 4.66, 19.353], ["W", 3.576, 11.423, 19.107], ["W", 6.037, 4.547, 19.242], ["W", 3.584, 6.569, 19.254], ["W", 6.463, 0.037, 17.714], ["W", 8.582, 6.655, 19.224], ["W", 1.24, 13.233, 19.064], ["Si", 8.41, 9.178, 19.796], ["Si", 1.178, 2.188, 20.02], ["Si", 3.725, 9.018, 20.024], ["Si", 6.1, 2.036, 19.777], ["W", 1.247, 7.686, 20.117], ["W", 3.655, 0.893, 20.003], ["W", 6.054, 7.611, 20.006], ["W", 8.48, 0.863, 19.892], ["W", 1.13, 10.356, 19.894], ["W", 3.663, 3.552, 20.12], ["W", 6.05, 10.412, 19.857], ["W", 8.495, 3.62, 20.084], ["Si", 9.626, 12.323, 21.004], ["Si", 2.455, 5.632, 21.268], ["Si", 4.895, 12.4, 21.003], ["Si", 7.271, 5.633, 21.141], ["Si", 7.262, 12.369, 20.824], ["Si", 0.023, 5.643, 21.242], ["Si", 2.421, 12.348, 21.12], ["Si", 4.858, 5.618, 21.193], ["W", 8.437, 10.351, 22.06], ["W", 1.228, 3.569, 22.172], ["W", 3.659, 10.377, 22.133], ["W", 6.08, 3.524, 22.069], ["W", 8.454, 7.72, 22.069], ["W", 1.21, 0.856, 22.135], ["W", 3.651, 7.679, 22.162], ["W", 6.091, 0.898, 22.059], ["Si", 1.221, 9.052, 22.21], ["Si", 3.642, 2.212, 22.23], ["Si", 6.046, 9.024, 22.148], ["Si", 8.492, 2.21, 22.187], ["W", 1.205, 6.663, 23.21], ["W", 3.668, 13.345, 23.127], ["W", 6.083, 6.63, 23.186], ["W", 8.451, 13.332, 23.129], ["W", 6.08, 11.39, 23.123], ["W", 8.451, 4.606, 23.189], ["W", 1.198, 11.387, 23.137], ["W", 3.679, 4.598, 23.199], ["Si", 8.462, 11.271, 24.529], ["Si", 1.226, 4.517, 24.556], ["Si", 3.647, 11.274, 24.54], ["Si", 6.063, 4.505, 24.539], ["Si", 8.475, 6.739, 24.536], ["Si", 1.227, 13.457, 24.542], ["Si", 3.652, 6.73, 24.555], ["Si", 6.066, 13.456, 24.525], ["W", 7.266, 9.006, 24.528], ["W", 0.017, 2.237, 24.546], ["W", 2.436, 9.009, 24.552], ["W", 4.858, 2.232, 24.536], ["W", 0.013, 9.015, 24.529], ["W", 2.437, 2.237, 24.554], ["W", 4.856, 9.006, 24.542], ["W", 7.27, 2.235, 24.534], ["Si", 8.183, 6.785, 16.897], ["W", 7.734, 2.46, 17.638], ["W", 0.08, 8.97, 17.609], ["W", 9.406, 4.551, 17.343], ["W", 1.728, 2.32, 17.596], ["W", 1.407, 6.694, 17.414], ["W", 3.364, 13.44, 17.415], ["Si", 5.043, 6.917, 17.315], ["Si", 5.306, 11.026, 17.421], ["W", 4.783, 2.333, 17.586], ["W", 3.061, 8.929, 17.632], ["W", 3.275, 4.553, 17.406], ["Si", 6.357, 4.553, 16.899], ["Si", 1.538, 11.193, 17.401], ["Si", 9.233, 0.416, 17.425], ["W", 6.838, 8.823, 17.664]]}, "run_times": ["r²SCAN relaxation of a bulk crystal, in our DFT code (1 atoms): 4 s on 8 vCPUs (AMD EPYC).", "r²SCAN relaxation of a bulk crystal, in our DFT code (16 atoms): 33 s on 16 vCPUs (AMD EPYC).", "r²SCAN relaxation of the bulk crystals on their common plane lattice, in our DFT code (16 atoms): 115 s on 16 vCPUs (AMD EPYC).", "search for the stack's forms with the learned potentials PET-MAD-XS and PET-MAD, 4 runs (202 to 218 atoms): 763 to 1,158 s each on 16 vCPUs (AMD EPYC, Intel Xeon).", "r²SCAN relaxation of the stack, in our DFT code, 5 runs (199 to 203 atoms): 599 to 2,951 s each on 32 vCPUs (AMD EPYC, Intel Xeon).", "r²SCAN relaxation of the stack, in our DFT code, 12 runs (201 to 226 atoms): 39 to 85 s each on one H100.", "r²SCAN single point of a strained bulk crystal, in our DFT code, 2 runs (1 to 16 atoms): 16 to 543 s each on 16 vCPUs (AMD EPYC 9R45, Intel Xeon).", "search at one count of a lead's atoms with the learned potentials PET-MAD-XS and PET-MAD, 4 runs (210 to 226 atoms): 511 to 1,025 s each on 16 vCPUs (AMD EPYC).", "r²SCAN single point, in our DFT code, 7 runs (90 to 218 atoms): 48 to 381 s each on one H100.", "r²SCAN relaxation of one of the parted halves, in our DFT code (90 atoms): 245 s on 16 vCPUs (Intel Xeon).", "r²SCAN single point, in our DFT code, in which at least one calculation stopped for want of memory: 1,059 s on 16 vCPUs (Intel Xeon).", "PBEsol relaxation of a bulk crystal, in our DFT code (1 atoms): 6 s on 8 vCPUs (AMD EPYC).", "PBEsol relaxation of a bulk crystal, in our DFT code (16 atoms): 47 s on 16 vCPUs (Intel Xeon 6975P-C).", "PBEsol single point, in our DFT code (90 atoms): 1,707 s on 16 vCPUs (Intel Xeon).", "RPBE relaxation of a bulk crystal, in our DFT code (1 atoms): 6 s on 8 vCPUs (AMD EPYC).", "RPBE relaxation of a bulk crystal, in our DFT code (16 atoms): 50 s on 16 vCPUs (Intel Xeon 6975P-C).", "RPBE single point, in our DFT code, in which at least one calculation stopped for want of memory: 520 s on 16 vCPUs (Intel Xeon).", "RPBE single point, in our DFT code, 4 runs (90 to 218 atoms): 23 to 63 s each on one H100.", "r²SCAN relaxation of one of the parted halves, in our DFT code, 2 runs (112 atoms): 12 to 17 s each on one H100.", "PBEsol single point, in our DFT code, 3 runs (112 to 218 atoms): 23 to 49 s each on one H100.", "PBEsol single point of a strained bulk crystal, in our DFT code (16 atoms): 187 s on 16 vCPUs (Intel Xeon).", "RPBE single point of a strained bulk crystal, in our DFT code (16 atoms): 198 s on 16 vCPUs (Intel Xeon).", "r²SCAN transmission in our DFT code, 2 runs (484 to 500 atoms): 406 to 409 s each on one H100.", "PBEsol transmission in our DFT code, 2 runs (484 to 500 atoms): 258 to 277 s each on one H100.", "LAK transmission in our DFT code, 2 runs (484 to 500 atoms): 760 to 798 s each on one H100.", "transmission in our DFT code, with no result as it ran out of memory: 247 s on one H100.", "PBEsol+SOC transmission in our DFT code, in which at least one calculation stopped for want of memory: 4 s on 32 vCPUs (Intel Xeon).", "PBEsol+SOC transmission in our DFT code (500 atoms): 2,030 s on one H100."]}